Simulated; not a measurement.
{"series": "adsorption of a growth species, as the face changes (reaction: InCH₃(g) → InCH₃*; crystal: GaP; cover: none)", "what_changes": "the face", "about": "These values are gathered from the members' own records, and the series may have further members that aren't given here. A pair of members is compared in the methods that have both. The methods disagree on it if two put it in opposite orders, each by more than any stated margin, and it's otherwise too close to tell if one is within that margin. Signs are counted likewise. A percentage is null where the mean size is within the margin. Agreement between methods doesn't show that they're right.", "quantities": [{"quantity": "the adsorption energy, in eV", "methods_and_checks": ["Plane-wave PAW DFT on slabs in VASP 6.6.1, with no zero-point terms. A learned potential proposed the structures, r²SCAN+rVV10 converged them, and any other method is a single point on those. This sort of step hasn't been checked against measurements. Where 17 of our saddles' energies from the gas were set against experiments, mostly for small molecules on silicon and metals, r²SCAN+rVV10 was off by 0.38 eV on average (70% of their mean size), and too low in 16. On the same structures the error was 0.30 eV (55%) in rev-vdW-DF2, 0.28 eV (51%) in RPBE. These checks, and any counts of repeated searches, are from calculations in our DFT code, another code. On our DFT code's structures for 81 cases, VASP's barriers and energies differed from that code's by a mean 0.016 eV in r²SCAN+rVV10 (1.4% of their mean size), by 0.009 eV or less in HSE06-D3(BJ) and RPBE (under 1%), and by 0.031 eV in rev-vdW-DF2 (3%). In the 38 quickest of 64 cases that were repeated whole, r²SCAN+rVV10's values differed by a median 0.013 eV (1%). But three of those searches ended with another path or site, and had values up to fourfold, or 1.5 eV, apart. RPBE has no dispersion term, so can put a state that dispersion binds, as it does a large adsorbed molecule, far too high. The methods' agreement is therefore also counted without it."], "members": [{"member": "(001)-2×4 with mixed dimers", "note": "Its own record lists a doubt. It opens a bond of the surface's as it binds.", "r²SCAN+rVV10": -1.75, "HSE06-D3(BJ)": -1.78, "rev-vdW-DF2": -1.43, "RPBE": -0.92}, {"member": "(110)", "r²SCAN+rVV10": -2.08, "HSE06-D3(BJ)": -2.15, "rev-vdW-DF2": -1.81, "RPBE": -1.21}], "agreement": {"margin": 0.03, "all methods but RPBE": {"on_each_member's_sign": {"agree": 2, "disagree": 0}, "on_each_pair's_order": {"agree": 1, "disagree": 0}}, "all methods": {"on_each_member's_sign": {"agree": 2, "disagree": 0}, "on_each_pair's_order": {"agree": 1, "disagree": 0}}, "HSE06-D3(BJ) against r²SCAN+rVV10": {"on_each_member's_sign": {"agree": 2, "disagree": 0}, "on_each_pair's_order": {"agree": 1, "disagree": 0}, "mean_difference": -0.05, "mean_absolute_difference_as_percent_of_the_mean_size": 2.6, "mean_absolute_difference_in_changes_between_members_as_percent_of_their_mean_size": 12.1}, "rev-vdW-DF2 against r²SCAN+rVV10": {"on_each_member's_sign": {"agree": 2, "disagree": 0}, "on_each_pair's_order": {"agree": 1, "disagree": 0}, "mean_difference": 0.295, "mean_absolute_difference_as_percent_of_the_mean_size": 15.4, "mean_absolute_difference_in_changes_between_members_as_percent_of_their_mean_size": 15.2}, "RPBE against r²SCAN+rVV10": {"on_each_member's_sign": {"agree": 2, "disagree": 0}, "on_each_pair's_order": {"agree": 1, "disagree": 0}, "mean_difference": 0.85, "mean_absolute_difference_as_percent_of_the_mean_size": 44.4, "mean_absolute_difference_in_changes_between_members_as_percent_of_their_mean_size": 12.1}}}]}